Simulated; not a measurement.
{"formula": "MgIr2Ge", "space_group": "Cmcm", "property": "Mössbauer parameters", "of": {"nucleus": "193Ir"}, "method": {"name": "r²SCAN", "program": "dft", "known_error": "These runs use's own PAW data, which differ from the ground state's."}, "notes": ["Spin–orbit coupling is left out, which can move the gradients at and beside Ir. In our tests it moved some heavy elements' by next to nothing, and Bi's in Bi₂Se₃ by over half."], "values": {"sites": {"Ir": {"isomer_shift_mm_per_s": -0.74, "quadrupole_splitting_mm_per_s": -0.76, "Vzz_1e21_V_per_m2": -4.64, "asymmetry": 0.58, "Vzz_axis": "at 64° to its shortest bond (to Ge)"}}}, "structure": {"cell": {"a": 2.967, "b": 10.679, "c": 7.51}, "sites": [["Mg", "4c", 0, 0.0241, 0.25], ["Ir", "8f", 0, 0.3683, 0.0264], ["Ge", "4c", 0, 0.7587, 0.25]], "relaxed_in": "r²SCAN", "starting_structure": "a calculated one from the Alexandria database"}, "ground_state": {"method": "r²SCAN", "program": "dft", "energy_above_hull_meV_per_atom": 82, "magnetic_order": "none"}, "notes_on_the_results": {"notes": ["The parameters are for atoms at rest. Velocities are for the γ ray of 73 keV. The splitting has the sign of eQVzz, for the ground level's tabulated quadrupole moment Q of +751 mb (Stone, IAEA, INDC(NDS)-0833, 2021).", "By Löwdin's projections in the DFT code, Ir's d orbitals hold 8.25 electrons, and dxy + dx²−y² − (dxz + dyz)/2 − dz² is +0.05, with z along the axis of Vzz. These counts move charge from anions to cations, so they compare only between sites with like neighbours, and to about 0.03 electron. A positive imbalance makes Vzz more positive, but uneven p orbitals, which aren't counted, often outweigh it.", "The isomer shift is against Ir metal, from the density at the nucleus by a straight line that is fitted to the measured shifts of 7 sites. So few sites make the known error itself unsure, and five of them are complex ions, which we calculated in salts of our own choice."]}, "run_times": {"this_property": ["r²SCAN single point with electric field gradients (8 atoms, 3,456 k-points): 67 s on 4 vCPUs (Intel Xeon).", "r²SCAN single point with electric field gradients on a coarser k-mesh as a check (8 atoms, 1,800 k-points): 53 s on 4 vCPUs (Intel Xeon).", "r²SCAN single point (8 atoms, 864 k-points): 28 s on 4 vCPUs (AMD EPYC).", "Together these used 9.9 vCPU-minutes."]}}